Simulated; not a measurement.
{"formula": "KNiF3", "space_group": "Pm-3m", "property": "relaxed structure and ground state", "method": {"name": "B3LYP", "program": "dft", "in_general": "The crystal is relaxed with density functional theory in a plane-wave PAW code, using B3LYP, a hybrid functional that was fitted to molecules, with a fifth of exact exchange, with spin. DFT starts from a learned potential's guess (PET-MAD or PET-OMat) where that lies near the starting structure, and from the starting structure too where the guess goes far. A few collinear magnetic orders are tried wherever a moment survives, and the relaxation keeps the starting symmetry unless such an order lowers it. All this is at 0 K, for perfectly ordered crystals, without zero-point energy, spin–orbit coupling, a Hubbard U or long-range dispersion forces. Here r²SCAN relaxes each crystal first and searches its magnetic orders. B3LYP then relaxes it again on a coarser k-mesh, and its energy is corrected to the usual mesh by the change that r²SCAN shows between the two. In HSE06, where we tested it, that leaves an error of about 2 meV per atom in an insulator, and up to 20 in a metal. Where both functionals give a crystal no moments and a gap of over 0.15 eV, and r²SCAN shows that the coarser mesh displaces its structure, that is corrected in the same way.", "caveats": ["Elemental Ni's magnetic order and energy are in doubt, since its d orbitals have several states. In our tests in HSE06, a ferromagnet of lower symmetry lay 0.05 eV per atom below the cubic one that was compared."]}, "notes": ["Elemental Ni's magnetic order and energy are in doubt, since its d orbitals have several states. In our tests in HSE06, a ferromagnet of lower symmetry lay 0.05 eV per atom below the cubic one that was compared."], "structure": {"cell": {"a": 4.057}, "sites": [["K", "1a", 0, 0, 0], ["Ni", "1b", 0.5, 0.5, 0.5], ["F", "3c", 0, 0.5, 0.5]], "relaxed_in": "B3LYP", "starting_structure": "a measured one from the Crystallography Open Database", "before_relaxation": {"space_group": "Pm-3m", "cell": {"a": 4}, "sites": [["K", "1a", 0, 0, 0], ["Ni", "1b", 0.5, 0.5, 0.5], ["F", "3c", 0, 0.5, 0.5]]}}, "values": {"volume_Å3_per_atom": 13.35, "density_g_per_cm3": 3.85, "formation_energy_eV_per_atom": -2.763, "band_gap_eV": 5.87, "least_direct_gap_eV": 5.87, "magnetic_order": "antiferromagnetic", "net_spin_moment_μB_per_formula_unit": 0.0, "largest_atomic_spin_moment_μB": 1.73}, "measured": ["Measured at an unlisted temperature: a = 4.000 Å (Wyckoff, The Structure of Crystals, second edition, 1931; COD 5910032). Cells that old were often given in kX units, and so may be 0.2% too short. The relaxed volume is 4.3% larger."], "notes_on_the_results": {"notes": ["Relaxed KNiF₃: space group Pm-3m, 5 atoms in the primitive cell, 13.35 Å³ per atom, 3.85 g/cm³", "Neighbours: K has 12 F at 2.87 Å [KF₁₂ cuboctahedron]. Ni has 6 F at 2.03 Å [NiF₆ octahedron]. F has 2 Ni at 2.03 Å (180° apart) and 4 K at 2.87 Å. The shortest K–Ni distance is 3.51 Å.", "Formation energy: −2.763 eV per atom, from bcc K (space group Im-3m), ferromagnetic fcc Ni (space group Fm-3m) and F₂ molecules.", "Magnetism: antiferromagnetic, with no net moment. Spins are opposed in all of the Ni–Ni pairs at 4.06 Å and in none at 5.74 Å. The spins form alternating (111) layers, 2.3 Å apart. The pairs that F bridges at over 140° are Ni–F–Ni at 4.06 Å (180°), all opposed. The moments within atomic spheres, whose radii are about 0.4 of each atom's shortest bond and so grow with it, are Ni ±1.73 μB. r²SCAN searched the magnetic orders from five collinear starts, and its best with opposed spins was then relaxed in B3LYP, as were parallel spins. In B3LYP it lies 77 meV per Ni below them. In r²SCAN itself, the best order with opposed spins lies 113 meV per Ni below parallel spins.", "r²SCAN had relaxed the crystal to 12.88 Å³ per atom.", "Band gap (B3LYP): 5.87 eV, direct. That is in the zone of the magnetic cell, which is twice as large as the crystal's primitive cell and folds its bands. On this structure r²SCAN's gap is 3.21 eV, and direct."]}, "run_times": {"this_calculation": ["r²SCAN single point, 14 runs: from 3 s (5 atoms, 5×5×5 k-mesh, light settings) to 10 s (10 atoms, 7×7×7 k-mesh, spin-polarised) on 4 vCPUs, summing to 79 s.", "r²SCAN relaxation (5 atoms, 128 k-points, spin-polarised, 5 steps): 5 s on 4 vCPUs (AMD EPYC).", "B3LYP single point, 2 runs (spin-polarised): 5 s (10 atoms, 3×3×3 k-mesh) and 9 s (5 atoms, 54 k-points) on 16 vCPUs.", "PBEsol+U single point, 2 runs (spin-polarised): 4 s (10 atoms, 3×3×3 k-mesh) and 5 s (5 atoms, 54 k-points) on 4 vCPUs.", "B3LYP single point, 2 runs (spin-polarised): 8 s (5 atoms, 54 k-points) and 9 s (10 atoms, 3×3×3 k-mesh) on 16 vCPUs (AMD EPYC).", "B3LYP relaxation, 2 runs (spin-polarised, 4 steps): 11 s (5 atoms, 54 k-points) and 16 s (10 atoms, 3×3×3 k-mesh) on 16 vCPUs (AMD EPYC).", "r²SCAN single point with band energies, 3 runs (10 atoms, 7×7×7 k-mesh, spin-polarised): from 6 s (bands at 11 k-points) to 8 s (bands at 33 k-points) on 4 vCPUs (AMD EPYC), summing to 21 s.", "B3LYP single point with band energies (10 atoms, 4×4×4 k-mesh, bands at 1 k-point, spin-polarised): 19 s on 16 vCPUs (AMD EPYC).", "Together these used 28 vCPU-minutes."]}}